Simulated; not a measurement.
{"property": "the formation energy of a kink in a step, from a kinked vicinal face", "crystal": "fcc Rh", "terrace": "(111)", "step": "the B step (close-packed, with a triangular microfacet)", "kinked_faces": "(9 11 5)", "series": ["Kinks in the B step (close-packed, with a triangular microfacet) on Rh(111), by the kinks' spacing", "Kinks every 2.5 periods in the B step (close-packed, with a triangular microfacet) between the (111) terraces of fcc crystals, by the crystal"], "method": "Plane-wave PAW DFT in VASP 6.6.1, in r²SCAN+rVV10, PBEsol, RPBE and LDA, with the dataset Rh (made for PBE), a cutoff of 400 eV and 0.3 eV of first-order Methfessel–Paxton smearing, from which the energies are extrapolated to none. In rVV10, b is 11.95. PBEsol relaxed the atoms, keeping their symmetry, until no force passed 0.009 eV/Å, with rough real-space projectors and at least 16 k-points in the whole zone. Each method's energy is a single point on that structure, stretched to the method's own bulk lattice, on at least 71 k-points in PBEsol and as dense a mesh in the others. Each slab's energy includes a small correction for the truncation of its Ewald sum. The runs have no spin. There is no spin–orbit, zero-point or thermal term. No reconstruction was tried, though some real faces and edges have one.", "definitions": "At a kink a step moves sideways by one row of atoms. Its energy is that of a vicinal face with regularly kinked steps, less that of its terraces, from flat slabs, and less that of the same length of straight step, from a vicinal face with nearly the same terraces' width and thickness. It includes the kinks' interaction at this spacing. The distance between thermal kinks is an estimate for independent single kinks with no vibrational entropy: a × (1 + exp(ε/kT)/2), where a is the spacing of the edge's atoms and ε is the kink's energy. Each slab was cut from the bulk crystal with a centre of inversion, so that its two faces are alike, and no atom is held. Lengths are in Å, and atoms are listed from the outermost in. Neighbours are those within 3.20 Å as cut. An atom's move and the mean change in its distances to them are from the slab as cut. Its d centre is the mean energy of its filled d states, relative to the Fermi level.", "kink_energy_meV": {"r²SCAN+rVV10": 284, "PBEsol": 293, "RPBE": 239, "LDA": 304}, "changes_in_PBEsol's_kink_energy_in_numerical_checks": {"slabs about 9.5 Å thick in place of 12.5": "-23 meV (8%)", "a k-mesh about 1.25 times as coarse each way": "+4 meV (1%)", "slabs about 18 Å thick in place of 12.5": "-8 meV (3%)"}, "trial_with_spin": "In r²SCAN+rVV10, on the relaxation's k-mesh and begun with 1 μB on each transition-metal atom, the thinner kinked slab kept up to 0.45 μB on an atom, and changed in energy by -4 meV for each kink, with its terrace and all that lies beneath.", "mean_distance_between_thermal_kinks_nm": {"25 °C": {"r²SCAN+rVV10": 8500.0, "PBEsol": 12000.0, "RPBE": 1500.0, "LDA": 18000.0}, "200 °C": {"r²SCAN+rVV10": 140.0, "PBEsol": 180.0, "RPBE": 47.0, "LDA": 230.0}, "400 °C": {"r²SCAN+rVV10": 18.0, "PBEsol": 21.0, "RPBE": 8.5, "LDA": 25.0}}, "straight_step's_energy_at_this_thickness_meV_per_period": {"r²SCAN+rVV10": 497, "PBEsol": 511, "RPBE": 392, "LDA": 544}, "in_PBEsol": {"kinked_slabs": [{"kinks'_spacing_ang": 6.7, "terraces'_mean_width_ang": 7.7, "missing_neighbours_per_kink_beyond_the_straight_step's": 1.0, "fall_in_the_kink's_energy_by_relaxation_meV": 21, "face": "(9 11 5)", "atoms": {"Rh": 48}, "thickness_in_the_terrace's_layers": 5.8, "cell_ang": [[7.061, 0.0, 0.0], [2.522, 7.598, 0.0], [0.0, 0.0, 23.8]], "upper_face's_atoms_that_lack_neighbours": ["Rh at 6.32 4.39 17.64; 6 neighbours; moved by +0.02 -0.08 -0.15; bonds -2.7%; d centre -2.20 eV", "Rh at 1.75 3.58 17.40; 7 neighbours; moved by -0.02 -0.06 -0.14; bonds -2.2%; d centre -2.41 eV", "Rh at 4.29 2.80 17.19; 8 neighbours; moved by +0.00 +0.01 -0.09; bonds -1.3%; d centre -2.48 eV", "Rh at 6.83 1.95 16.96; 9 neighbours; moved by +0.02 -0.01 -0.07; bonds -1.2%; d centre -2.63 eV", "Rh at 2.30 1.13 16.73; 9 neighbours; moved by +0.03 +0.01 -0.06; bonds -1.0%; d centre -2.64 eV", "Rh at 4.81 0.32 16.50; 9 neighbours; moved by +0.02 +0.03 -0.04; bonds -0.8%; d centre -2.61 eV", "Rh at 2.78 7.07 16.25; 9 neighbours; moved by +0.01 +0.03 -0.04; bonds -0.8%; d centre -2.63 eV", "Rh at 5.30 6.22 16.05; 10 neighbours; moved by +0.00 +0.02 +0.02; bonds -0.2%; d centre -2.73 eV", "Rh at 7.83 5.42 15.81; 11 neighbours; moved by +0.01 +0.04 +0.03; bonds -0.2%; d centre -2.94 eV", "Rh at 3.29 4.56 15.56; 11 neighbours; moved by +0.01 +0.03 +0.03; bonds -0.2%; d centre -2.95 eV"]}], "straight_slab": {"terraces'_width_ang": 7.7, "face": "(221)", "atoms": {"Rh": 19}, "thickness_in_the_terrace's_layers": 5.7, "cell_ang": [[2.669, 0.0, 0.0], [0.0, 8.006, 0.0], [0.0, 0.0, 23.3]], "upper_face's_atoms_that_lack_neighbours": ["Rh at 1.33 3.94 17.19; 7 neighbours; moved by +0.00 -0.06 -0.12; bonds -1.9%; d centre -2.33 eV", "Rh at 0.00 1.78 16.62; 9 neighbours; moved by +0.00 +0.00 -0.06; bonds -1.2%; d centre -2.65 eV", "Rh at 1.33 7.59 16.02; 9 neighbours; moved by +0.00 +0.03 -0.04; bonds -0.8%; d centre -2.62 eV", "Rh at 0.00 5.36 15.46; 11 neighbours; moved by +0.00 +0.02 +0.03; bonds -0.2%; d centre -2.92 eV"]}}, "bulk_lattices_ang": {"r²SCAN+rVV10": {"a": 3.795}, "PBEsol": {"a": 3.774}, "RPBE": {"a": 3.848}, "LDA": {"a": 3.754}}, "doubts": ["Some of these results are doubtful; see the notes after them."], "notes_on_the_results": {"doubts": ["In r²SCAN+rVV10, spin lowers the thinner kinked slab by 4 meV for each kink, so that method's values, which are without spin, aren't of its lowest state. The other methods weren't tried with spin."]}, "run_times": ["r²SCAN+rVV10 fit of a bulk lattice, in VASP (1 atoms): 94 s on 16 vCPUs (AMD EPYC).", "PBEsol fit of a bulk lattice, in VASP (1 atoms): 28 s on 16 vCPUs (Intel Xeon).", "RPBE fit of a bulk lattice, in VASP (1 atoms): 28 s on 16 vCPUs (AMD EPYC).", "LDA fit of a bulk lattice, in VASP (1 atoms): 46 s on 16 vCPUs (AMD EPYC).", "PBEsol relaxation of a slab, in VASP, 12 runs (4 to 28 atoms): 37 to 492 s each on 16 vCPUs (AMD EPYC, Intel Xeon).", "r²SCAN+rVV10 single point of a slab, in VASP, 10 runs (4 to 19 atoms): 109 to 1,158 s each on 16 vCPUs (AMD EPYC, Intel Xeon).", "PBEsol relaxation of a slab, in VASP, 3 runs (36 to 69 atoms): 356 to 1,233 s each on 32 vCPUs (AMD EPYC, Intel Xeon).", "r²SCAN+rVV10 single point of a slab, in VASP, 3 runs (36 to 48 atoms): 274 to 3,896 s each on 32 vCPUs (AMD EPYC).", "PBEsol single point of a slab, in VASP, 13 runs (4 to 28 atoms): 33 to 1,049 s each on 16 vCPUs (AMD EPYC).", "PBEsol single point of a slab, in VASP, 4 runs (36 to 69 atoms): 785 to 4,450 s each on 32 vCPUs (AMD EPYC, Intel Xeon).", "RPBE single point of a slab, in VASP, 10 runs (4 to 19 atoms): 57 to 379 s each on 16 vCPUs (AMD EPYC, Intel Xeon).", "RPBE single point of a slab, in VASP (48 atoms): 2,678 s on 32 vCPUs (AMD EPYC).", "LDA single point of a slab, in VASP, 10 runs (4 to 19 atoms): 38 to 440 s each on 16 vCPUs (AMD EPYC).", "LDA single point of a slab, in VASP (48 atoms): 1,760 s on 32 vCPUs (Intel Xeon)."]}